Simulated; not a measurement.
{"formula": "NbMn4P2", "space_group": "P4_2/mnm", "property": "orbital make-up of the electronic states", "method": {"name": "r²SCAN, with Löwdin's projections of the states", "program": "our DFT code", "known_error": "In our tests on 61 crystals, our DFT code and VASP agreed within 0.05 eV on a centre and 1 point on a share nine times in ten, but another choice of orbitals often changes a share by 10 to 60% of itself, and typically moves a centre by 0.1 eV, or by 0.3 for an early metal's d and 0.7 for a metal's p."}, "notes": ["Our DFT code projects the states on free atoms' orbitals, made orthogonal by Löwdin's method, and our own script averages over energy, so counts and shares are approximate.", "A shell's centre is the mean energy of the middle 80% of its filled states, over all its element's atoms, and its marks are the means around their 10% and 90% points. Its count includes its share of the bonds, so a formally empty shell has one too.", "Energies are from the Fermi level, and states are counted down to −12 eV, or −17 for Nb 4d and P 3p. A shell may have gaps between its marks, so its centre is a mean and needn't be a level. Weight in a distant band can pull a mark far out, and the centre too.", "Densities of states are of both spins, and are converged to about 5%, except beside narrow peaks and in dips. Those at the Fermi level are averaged over about 0.1 eV, so beside a steep edge they take in its tail.", "The rest of the states lies in shells that aren't named, such as most elements' outer s, or in no orbital, as between the atoms. Most metals' empty p shells aren't projected on, so their neighbours' counts and shares take in part of that weight.", "The remaining notes are on the crystal's structure and ground state.", "r²SCAN can give a metal moments that are too large, or that the real one lacks, and can choose the wrong order."], "structure": {"cell": {"a": 6.813, "c": 3.746}, "sites": [["Nb", "2a", 0, 0, 0], ["Mn", "8i", 0.1546, 0.5919, 0], ["P", "4f", 0.2872, 0.2872, 0]], "relaxed_in": "r²SCAN", "starting_structure": "a calculated one, made by putting other elements into a structure from the Materials Project or the Crystallography Open Database and relaxing it with the learned potential PET-OMat"}, "values": {"filled_shells": {"Nb 4d": {"electrons_per_atom": 4.4, "centre_eV": -2.89, "lower_mark_eV": -7.3, "upper_mark_eV": -0.6}, "Mn 3d": {"electrons_per_atom": 5.9, "centre_eV": -2.51, "lower_mark_eV": -5.1, "upper_mark_eV": -0.7}, "P 3p": {"electrons_per_atom": 3.8, "centre_eV": -5.5, "lower_mark_eV": -7.2, "upper_mark_eV": -2.5}}, "states_at_the_fermi_level_per_eV_per_atom": 0.56, "mean_states_per_eV_per_atom_in_ranges_from_the_fermi_level": {"−1.5 to 0 eV": 0.77, "−0.3 to 0 eV": 0.72, "0 to 0.3 eV": 0.48, "0 to 1.5 eV": 0.92}, "shares_at_the_fermi_level_percent": {"Mn 3d": 68, "Nb 4d": 21, "P 3p": 3, "the rest": 7}, "states_at_the_fermi_level_per_eV_per_atom_of_its_element": {"Nb 4d": 0.84, "Mn 3d": 0.67, "P 3p": 0.055}}, "ground_state": {"method": "r²SCAN", "program": "our DFT code", "energy_above_hull_meV_per_atom": 127, "magnetic_order": "antiferromagnetic"}, "notes_on_the_results": {"notes": ["Within 1.5 eV of the Fermi level the density of states, per eV and atom and averaged over about 0.1 eV, is highest (1.47) at +1.40 eV. Within 1.5 eV of the Fermi level it is lowest (0.46) at +0.15 eV."]}, "run_times": {"this_property": ["Our DFT code, r²SCAN single point with density of states (14 atoms, 250 k-points, 1,800-point k-mesh for the density of states, spin-polarised): 68 s on 16 vCPUs (AMD EPYC)."]}}